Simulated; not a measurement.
{"formula": "ScTaO4", "space_group": "Pnc2", "property": "Pockels effect", "method": {"name": "r²SCAN perturbation theory for χ⁽²⁾, the Raman tensors, the Born charges and the vibrations at Γ, in a clamped cell at 0 K and at low optical frequency", "program": "The DFT code, with our own scripts for combining those by Veithen, Gonze and Ghosez's formula", "known_error": "In our tests on ten bulk crystals with gaps over 1.5 eV in r²SCAN, a main entry was typically 16% from the measured one and 0.6 to 1.3 times it, but three or four times off against films of AlN and GaN, and other entries were rougher."}, "notes": ["r is in Voigt's notation, with x, y and z along a, b and c. Symmetry gives the entries that aren't listed, and all change sign in the inverted crystal.", "Each largest value is over all polarisations of the light and directions of the field. The field's sense, which isn't given, is the one that makes r positive, and its parts' signs follow that.", "A field E changes the refractive index n by −n³rE/2.", "A direction in square brackets is a lattice vector's.", "The values leave out spin–orbit coupling.", "The remaining notes are on the crystal's structure and ground state.", "In a wide-gap oxide of Ti, V, Nb, Ta, Mo or W, the gap in r²SCAN is typically 0 to 15% below the measured edge of absorption, by our tests."], "structure": {"cell": {"a": 5.141, "b": 4.781, "c": 5.686}, "sites": [["Sc", "2a", 0, 0, 0], ["Ta", "2b", 0.5, 0, 0.354], ["O", "4c", 0.1862, 0.212, 0.2857], ["O", "4c", 0.342, 0.738, 0.5638]], "relaxed_in": "r²SCAN", "starting_structure": "a calculated one from the Alexandria database"}, "values": {"largest_r_pm_per_V": 7.2, "largest_n3r_pm_per_V": 71.8, "largest_n3r_over_the_permittivity_along_the_field_pm_per_V": 3.18, "of_the_largest_r": {"light_polarised": "at θ = 37° from z and φ = 90° from x", "field": "along [011]", "electrons_part_pm_per_V": 0.61, "ions_part_pm_per_V": 6.59, "clamped_permittivity_along_the_field": 23.3, "vibrations_that_give_most": [{"frequency_cm-1": 287, "part_pm_per_V": 1.45, "kinetic_energy": "93% on O"}, {"frequency_cm-1": 498, "part_pm_per_V": 0.87, "kinetic_energy": "94% on O"}, {"frequency_cm-1": 141, "part_pm_per_V": 0.84, "kinetic_energy": "76% on Ta and 17% on O"}]}, "of_the_largest_n3r_over_the_permittivity": {"light_polarised": "at θ = 35° from z and φ = 90° from x", "field": "at θ = 25° from z and φ = 90° from x", "refractive_index": 2.148, "r_pm_per_V": 7.0, "electrons_part_pm_per_V": 0.55, "ions_part_pm_per_V": 6.45, "clamped_permittivity_along_the_field": 21.8, "vibrations_that_give_most": [{"frequency_cm-1": 287, "part_pm_per_V": 1.78, "kinetic_energy": "93% on O"}, {"frequency_cm-1": 146, "part_pm_per_V": 0.94, "kinetic_energy": "49% on Sc, 28% on Ta and 23% on O"}]}, "r_pm_per_V": {"r33": 6.4, "r42": 4.74, "r23": 4.12, "r13": 2.28, "r51": 2.09}, "electrons_parts_pm_per_V": {"r33": 0.34, "r42": 0.51, "r23": 0.48, "r13": 0.34, "r51": 0.37}, "ions_parts_pm_per_V": {"r33": 6.06, "r42": 4.23, "r23": 3.64, "r13": 1.94, "r51": 1.73}, "refractive_indices_for_light_polarised": {"along a": 2.204, "along b": 2.195, "along c": 2.127}}, "ground_state": {"method": "r²SCAN", "program": "dft", "energy_above_hull_meV_per_atom": 17, "magnetic_order": "none"}, "notes_on_the_results": {"notes": ["The electrons' response keeps r²SCAN's own gap, which is about 4.2 eV on its k-mesh, though a mesh can miss the band edges. The cell is clamped, as above its acoustic resonances, so the part that a piezoelectric strain adds is left out.", "The product n³r is largest for about the same light and field as r.", "The remaining notes are on the crystal's structure and ground state.", "The crystal lies 17 meV per atom above another structure of this formula, one from the Materials Project in space group P2/c."]}, "run_times": {"this_property": ["r²SCAN DFPT Raman tensors and χ⁽²⁾ with their ground state (12 atoms, 36 k-points, 80-point k-mesh for the density and further k-points of its own for the field's response): 34 s on 16 vCPUs (AMD EPYC).", "r²SCAN DFPT Γ-point phonons, permittivity and Born charges with their ground state (12 atoms, 72 k-points, further k-points of its own for the field's response): 25 s on 16 vCPUs (AMD EPYC).", "Together these used 16 vCPU-minutes."]}}